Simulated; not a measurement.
{"kind": "the pinning of a ferroelectric domain wall by a point defect", "material": "GaN", "phase": "wurtzite (P6₃mc), whose non-polar parent has flat hexagonal layers. That phase is assumed, and needn't be the stable one, nor switch in practice", "condition": "on its own relaxed lattice", "wall": "180° wall on (21-30), an IDB* with a kink every 2½ cells, whose step moves those kinks", "defect": "Ca in place of Ga, with a charge of −1", "site": "at (0.333, 0.667, 0) of the non-polar parent's cell", "method": "Plane-wave PAW DFT at 0 K, with no applied field and no zero-point energy, in our DFT code, whose builds are named with the runs below. The main method is r²SCAN+rVV10, on whose forces the structures were relaxed. The periodic cell has 216 sites and two walls, and is 28 Å long. Its vectors are held at the clean cell's, midway through a step. The defect repeats every 8.4 Å along the wall, one to 87 Å², and every energy is for that area. A uniform background balances its charge, with no correction. Its images make a charged sheet, whose field can attract a wall that is more polarisable than a domain. One wall was put at 8 places, 1.0 Å apart. At each, the defect began on its own site, wherever the switching had carried that, and its diffusion wasn't searched. Deep in a domain the defect lies 8.7 Å or more from either wall. Each time DFT relaxed it, the learned potential PET-MAD then relaxed 11 shaken copies, and DFT tried the lowest other forms that it found, and those from the wall's other places, if any. A wall's stated distance leaves out any slide or lean of under a fifth of a step. At its lowest place, the host's moves and any empty site count from a clean cell whose wall lies only about there, which can shift them by 0.1 Å or more. A climbing elastic band joins each place to the next. It began on the clean wall's path, and on another too where PET-MAD found a lower one from other orders of the moving rows. The values in r²SCAN, PBEsol, LDA and HSE06 are single points on the main method's structures, stretched to each one's own lattice, which tend to agree better than separate relaxations would. Our DFT code's energies are on a shifted 2×2×1 k-mesh, at a cutoff of 540 eV (510 in HSE06). Its search for lower electronic states was on for each of those points, which were closed shells, without spin.", "numerical_checks": "For 55 cases in AlN, GaN and ZnO, a cell of 1.5 or 2 times the area, with longer columns, changed 54 bindings by 0.012 eV on average (7% of their mean size, and 0.15 eV at most, though some under 0.04 eV rose by half or more), and one by 0.22 eV, or 46% (GaN's N vacancy with a charge of +3, which took another form in the wider cell). But the barrier through the defect, less the clean wall's, fell in 46 of the 47 that have one, on average by about 100% of its mean size, and in nine enough to change its sign. For three defects in PbTiO₃, at 2.25 times the area, those two changes were 27% and 87%. For six at HfO₂'s Pbca wall, at twice the area, they were 7% and 104%, and for a charged vacancy the second changed sign. At another of HfO₂'s (010) walls three bindings fell by 8 to 38%, most for a charged vacancy that had held the wall partway through a step. So barriers, and such bindings, hold only for the cell that is named. Other walls of fluorites, and the niobates, hadn't been compared so. In 16 cases VASP's bindings on the same structures differed by 4% on average. Three times as many shaken copies changed none of 15 defects in AlN, HfO₂ and PbTiO₃ by over 1 meV, but shakes can miss a lower form altogether. Only fluorites can have had such starts, and the method says if they did. ", "series": ["The 180° wall on (21-30), an IDB* with a kink every 2½ cells, whose step moves those kinks, in GaN, on its own relaxed lattice, with a defect at (0.333, 0.667, 0) of the non-polar parent's cell, in a supercell of 216 sites, changing the defect"], "lab_check": "No measured barrier or binding energy was found, nor any directly measured wall energy, so those are unchecked. The main method met five of six marks on walls' structure and gap, which were set beforehand. At GaN's (10-10) wall one domain's Ga layers lie 7.5 pm along c from the other's N layers, against a measured 8 ± 1 (7% less), and the wall expands by 4.7 pm, against 0 ± 4, which is the miss (1.7% of the planes' spacing; Labat et al., doi:10.1021/acsnano.5b03857). That plane is lower than (11-20), as is seen. The gap there is unchanged within 0.4%, where luminescence suggests a fall of 0.55% (arXiv:1607.04036). That met its mark only barely, so small changes of a gap shouldn't be trusted. In GaN with 31% Sc, the steps between facing columns are 2% larger for the metals, and 15% smaller for N, than those imaged in a film that its authors modelled at that share (arXiv:2312.08645).", "frame": "The wall lies in the xy plane, with the domain A above it and B below, and a step moves it upwards, so that B grows. From the non-polar parent, A's cations are shifted against its anions towards +x, and B's towards −x, and at a 90° wall both towards +z as well. A row is a line of atoms along x.", "meanings": "The binding energy is how far the lowest of the wall's places lies below the defect deep in the domain that it prefers. It's about zero or negative for a defect that repels the wall. The highest climb is the largest rise from any place to a later one as the wall passes, where steps beyond those calculated are taken to have the clean barrier.", "binding_energy_eV": {"r²SCAN+rVV10": 0.205, "r²SCAN": 0.189, "PBEsol": 0.19, "LDA": 0.212, "HSE06": 0.181}, "energy_deep_in_B_less_that_deep_in_A_eV": {"r²SCAN+rVV10": 0.0, "r²SCAN": 0.0, "PBEsol": 0.0, "LDA": 0.0, "HSE06": 0.0}, "clean_wall's_barrier_eV": {"r²SCAN+rVV10": 1.138, "r²SCAN": 1.135, "PBEsol": 1.095, "LDA": 1.146, "HSE06": 1.137}, "barrier_of_the_step_through_the_defect_upwards_and_downwards_eV": {"r²SCAN+rVV10": [0.873, 0.889], "r²SCAN": [0.887, 0.902], "PBEsol": [0.852, 0.866], "LDA": [0.874, 0.887], "HSE06": [0.903, 0.92]}, "highest_climb_to_pass_the_defect_upwards_and_downwards_eV": {"r²SCAN+rVV10": [1.475, 1.39], "r²SCAN": [1.452, 1.384], "PBEsol": [1.406, 1.321], "LDA": [1.485, 1.377], "HSE06": [1.457, 1.391]}, "agreement": "The methods agree on the sign of the defect's binding energy to the wall, and span 15% of the largest value. The methods agree on the sign of the barrier of the step through the defect, as the mean of its two directions, less the clean wall's, and span 15% of the largest value. The methods agree on the sign of the highest climb to pass the defect, in the harder direction, less the clean wall's barrier, and span 9% of the largest value.", "as_the_wall_passes": {"states": ["defect deep in A", "wall 3.5 Å below the defect", "top of band 1", "wall 2.4 Å below the defect", "top of band 2", "wall 1.4 Å below the defect", "top of band 3", "wall 0.3 Å below the defect", "top of band 4", "wall 0.7 Å above the defect", "top of band 5", "wall 1.7 Å above the defect", "top of band 6", "wall 2.8 Å above the defect", "top of band 7", "wall 3.8 Å above the defect", "defect deep in B"], "energies_eV": {"r²SCAN+rVV10": [0.0, -0.071, 1.087, 0.09, 1.185, -0.206, 0.924, -0.121, 0.753, -0.136, 1.24, 0.163, 1.27, 0.124, 1.138, -0.028, 0.0], "r²SCAN": [0.0, -0.071, 1.079, 0.087, 1.195, -0.189, 0.938, -0.102, 0.784, -0.118, 1.254, 0.161, 1.264, 0.122, 1.13, -0.028, 0.0], "PBEsol": [0.0, -0.062, 1.046, 0.082, 1.131, -0.19, 0.899, -0.113, 0.739, -0.127, 1.184, 0.15, 1.216, 0.112, 1.092, -0.025, 0.0], "LDA": [0.0, -0.066, 1.1, 0.088, 1.165, -0.212, 0.926, -0.133, 0.741, -0.146, 1.216, 0.159, 1.273, 0.12, 1.146, -0.026, 0.0], "HSE06": [0.0, -0.068, 1.081, 0.086, 1.21, -0.181, 0.951, -0.09, 0.813, -0.107, 1.276, 0.164, 1.27, 0.12, 1.131, -0.027, 0.0]}}, "in_r²SCAN+rVV10": {"clean_wall_energy_mJ_per_m2": 390, "single_domain": {"lattice_Å": {"a": 3.177, "c": 5.174}, "change_of_polarisation_as_the_wall_passes_by_Berry_phases_µC_per_cm2": 268.4}, "deep_in_A": {"Ca in place of Ga": {"distances_to_the_nearest_counter_ions_Å": [2.22, 2.22, 2.22, 2.24, 3.11], "Bader_charge": 1.44}, "furthest_move_of_a_host_atom": "N, by 0.32 Å"}, "deep_in_B": {"Ca in place of Ga": {"distances_to_the_nearest_counter_ions_Å": [2.22, 2.22, 2.22, 2.24, 3.1], "Bader_charge": 1.44}, "furthest_move_of_a_host_atom": "N, by 0.32 Å"}, "at_the_lowest_of_the_wall's_places": {"Ca in place of Ga": {"distances_to_the_nearest_counter_ions_Å": [2.2, 2.21, 2.21, 2.35, 2.9], "Bader_charge": 1.44}, "furthest_move_of_a_host_atom": "N, by 0.33 Å"}}, "from_the_last_filled_level_to_the_first_empty_one_on_the_k-mesh_deep_in_A_deep_in_B_and_at_the_lowest_place_eV": {"about": "The charged sheet bends the bands across this cell, which can narrow these by 1 eV or more, and in a squat cell its images can widen them. So they're neither the crystal's gap nor a lone defect's level.", "r²SCAN+rVV10": [2.95, 2.94, 2.85], "HSE06": [3.82, 3.81, 3.73], "with_the_walls_and_no_defect": {"r²SCAN+rVV10": 3.39, "HSE06": 4.23}}, "structure_in_r²SCAN+rVV10": {"about": "The atoms within 3.9 Å of the defect at the lowest of the wall's places, in Å from it.", "atoms": ["Ca 0.000 0.000 0.000", "N -0.489 2.108 0.416", "N -0.499 -1.369 1.657", "N 0.242 -0.638 -2.099", "N 2.347 0.008 -0.024", "Ga 2.139 -0.588 -1.828", "N -2.900 0.038 0.058", "Ga -2.373 -1.217 1.471", "Ga -2.365 1.894 0.376", "Ga 0.226 -3.011 1.105", "Ga 0.239 2.440 2.120", "Ga 0.232 -0.613 3.202", "Ga -0.443 -2.349 -2.230", "Ga 0.220 3.105 -1.003", "Ga -0.458 0.644 -3.243", "Ga 2.826 -1.170 1.371", "Ga 2.831 1.797 0.328", "Ga -3.015 -0.576 -1.802", "N -0.369 -3.509 -0.680", "N -0.401 1.208 3.505", "N 0.156 2.431 -2.861", "N 2.181 -2.982 1.062", "N 2.189 -0.585 3.142", "N 2.195 2.417 2.090", "N 2.202 3.033 -1.021"]}, "run_times": ["r²SCAN+rVV10 relaxation of the unit cell in our DFT code, with starts or steps proposed by the learned potential PET-MAD, and its Berry phases (4 atoms): 25 s on 8 vCPUs (AMD EPYC).", "r²SCAN+rVV10 relaxations and elastic bands of a clean wall in our DFT code, with starts or steps proposed by the learned potential PET-MAD (108 atoms): 1,706 s on 8 vCPUs (AMD EPYC).", "r²SCAN+rVV10 single points in our DFT code, with a search for lower electronic states (108 atoms): 219 s on 8 vCPUs (AMD EPYC).", "r²SCAN+rVV10 relaxations and elastic bands of the clean wall in the defect's cell, in our DFT code, with starts or steps proposed by the learned potential PET-MAD (216 atoms): 3,558 s on 32 vCPUs (AMD EPYC).", "r²SCAN+rVV10 relaxations of the defect with the wall at one place, in our DFT code, with starts or steps proposed by the learned potential PET-MAD, 10 runs (216 atoms): 198 to 406 s each on 16 vCPUs (AMD EPYC, Intel Xeon).", "r²SCAN+rVV10 relaxations in our DFT code, where the defect's forms at the wall's places differed, from each other's: 10 s on 16 vCPUs (AMD EPYC).", "r²SCAN+rVV10 elastic bands of one step of the wall, in our DFT code, with starts or steps proposed by the learned potential PET-MAD, 7 runs (216 atoms): 1,218 to 5,287 s each on 16 vCPUs (AMD EPYC, Intel Xeon).", "r²SCAN+rVV10 single points in our DFT code, with a search for lower electronic states, 2 runs (216 atoms): 608 to 2,184 s each on 16 vCPUs (AMD EPYC, Intel Xeon).", "r²SCAN relaxation of the unit cell in our DFT code, with starts or steps proposed by the learned potential PET-MAD, and its Berry phases (4 atoms): 25 s on 8 vCPUs (AMD EPYC).", "r²SCAN single points in our DFT code, with a search for lower electronic states, 2 runs (216 atoms): 405 to 1,770 s each on 16 vCPUs (AMD EPYC, Intel Xeon).", "PBEsol relaxation of the unit cell in our DFT code, with starts or steps proposed by the learned potential PET-MAD, and its Berry phases (4 atoms): 22 s on 8 vCPUs (AMD EPYC).", "PBEsol single points in our DFT code, with a search for lower electronic states, 2 runs (216 atoms): 394 to 836 s each on 16 vCPUs (AMD EPYC).", "LDA relaxation of the unit cell in our DFT code, with starts or steps proposed by the learned potential PET-MAD, and its Berry phases (4 atoms): 28 s on 8 vCPUs (AMD EPYC).", "LDA single points in our DFT code, with a search for lower electronic states, 2 runs (216 atoms): 319 to 812 s each on 16 vCPUs (AMD EPYC, Intel Xeon).", "HSE06 relaxation of the unit cell in our DFT code, with starts or steps proposed by the learned potential PET-MAD (4 atoms): 28 s on 8 vCPUs (AMD EPYC).", "HSE06 single points in our DFT code, with a search for lower electronic states (216 atoms): 190 s on one H200.", "HSE06 single points in our DFT code, with a search for lower electronic states (216 atoms): 383 s on one H100."]}